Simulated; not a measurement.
{"formula": "Mn3FeSe6", "space_group": "R3", "property": "Bader charges", "method": {"name": "r²SCAN, with Bader's analysis of the density", "program": "our DFT code", "known_error": "In our tests on over 100 crystals, our DFT code's and VASP's mean charges of an element differed by 0.01 e in the median, and by about 0.3 e at most, in perchlorates, where our DFT code's match a calculation with all the electrons."}, "notes": ["A Bader charge is not an oxidation state: in a salt it's usually smaller, and in an alloy it also counts how the atoms share the space.", "Our own script averages the atoms' charges, and gives any maximum of the density on a bond between two like atoms of a non-metal or metalloid to those atoms.", "Electrons between the atoms, as in an electride, count as an atom's unless the density has a maximum there.", "The remaining notes are on the crystal's structure and ground state.", "Without a U, r²SCAN can turn an insulating sulfide or selenide with moments into a metal, as r²SCAN did GaV₄S₈ in our tests, though most such metals had no gap in HSE06 either.", "r²SCAN can give a metal moments that are too large, or that the real one lacks, and can choose the wrong order."], "caution": "The crystal's structure or ground state is in some doubt; see the notes after the results.", "structure": {"cell": {"a": 6.434, "c": 17.24}, "sites": [["Mn", "3a", 0, 0, 0], ["Mn", "3a", 0, 0, 0.187], ["Mn", "3a", 0, 0, 0.4999], ["Fe", "3a", 0, 0, 0.6879], ["Se", "9b", 0.018, 0.3534, 0.7588], ["Se", "9b", 0.0189, 0.6647, 0.2598]], "relaxed_in": "r²SCAN", "starting_structure": "a calculated one from the Alexandria database"}, "values": {"mean_charges_e": {"Mn": 1.18, "Fe": 1.11, "Se": -0.77}, "mean_basin_volumes_Å3": {"Mn": 11.2, "Fe": 11.2, "Se": 26.9}}, "ground_state": {"method": "r²SCAN", "program": "our DFT code", "energy_above_hull_meV_per_atom": 68, "magnetic_order": "ferrimagnetic"}, "notes_on_the_results": {"notes": ["The remaining notes are on the crystal's structure and ground state.", "The Mn and Fe ions lie on a symmetry axis and, by a rough count from the net moment, may have their d level partly filled, and no run started from a Jahn–Teller distortion that alternates from ion to ion. So r²SCAN could have missed a gap that needs such a distortion, or an order of the orbitals or charges."]}, "run_times": {"this_property": ["Our DFT code, r²SCAN single point with Bader charges (10 atoms, 448 k-points, spin-polarised): 57 s on 16 vCPUs (AMD EPYC)."]}}